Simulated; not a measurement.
{"material": "amorphous Ga₂O₃ on Si₃Ge", "family": "amorphous insulators on silicon, germanium and other cubic channels", "design": {"channel": "Si3Ge", "host": "Ga", "guest": null, "share": 0.2, "nitrogen": 0}, "what": "one periodic stack of amorphous Ga₂O₃ and Si₃Ge(001), with two interfaces", "formula": "Ga56Ge24O100Si64", "method": "A stack is periodic, with two abrupt interfaces on Si₃Ge(001), and has no native oxide, interlayer, hydrogen or fixed charge. The insulator has just enough extra anions to take the electrons of the faces' cut bonds. The channel is an unstrained, ordered cell of eight atoms, and not a random alloy. The insulator was melted and quenched between the faces by the learned potential PET-MAD, with every mass set to 25 u, under restraints that keep the channel whole, its back bonds free of anions, the anions apart and the film unpolarised. Then r²SCAN relaxed it for up to about eight steps at one k-point, with the channel's inner planes held, and lined up the two sides by the potentials at their atoms. The insulator's edges are medians over 6 cells of the glass alone, which PET-MAD quenched and r²SCAN relaxed. They are from PBE0 with 1/ε∞ of exact exchange, in one snapshot of PET-MAD's zero-point and 300 K vibrations. The channel's edges are HSE06's at r²SCAN's lattice, with the valence edge raised as spin–orbit coupling raises r²SCAN's. The code is our DFT code, but for the channel's lattice and spin–orbit shift and the glass's ε∞, which are VASP's.", "check_against_measurements": {"summary": "This method failed its check, against internal photoemission from one group on 12 channels and photoemission from seven groups on silicon. Between channels, a change in the insulator's conduction edge over the channel's valence edge was 0.68 eV off (root mean square), where 0.5 was allowed and predicting no change gives 0.70. A change of insulator was 0.69 eV off for electrons, against 0.64, and 0.87 for holes, against 0.92. Without silica, both were about twice as far off as predicting no change. Against internal photoemission, the conduction edges of insulators other than silica lay 0.5 eV too low on silicon, on average, and 0.5 eV too high on germanium. Barriers for holes were 0.7 eV too high on average, and Al₂O₃'s and HfO₂'s on silicon 0.9 to 2.3 eV too high. Nine of the alloy channels weren't compared, SiGe among them. The channel's gap, which the barrier for electrons subtracts, is unchecked, as are the density, the permittivity and the bonds.", "properties": {}}, "caveats": ["The potential feels no long-range field, and it sets where the ions near the interface end up, and so the interface's dipole. Melting eight pairs again in r²SCAN moved their mean barriers by up to 0.7 eV, and the standard errors leave that out.", "A stack has a gap if r²SCAN gives it over 0.3 eV at its one k-point. The others are averaged in, and the mean is unsound if they are the majority.", "By our own rule, a cell is partly crystallised if its cations' strongest Bragg peak is over half a perfect crystal's. Glassy ones have 0.15 to 0.4 of it, and some lie between.", "The hybrid's gaps of these glasses can miss those of real films by about 2 eV either way. Silica's is 9.9 eV against a measured 8.9 (Afanas'ev and Stesmans, 2000)."], "this_stack": {"electron_barrier_ev": null, "hole_barrier_ev": null, "r2scan_gap_at_one_k_point_ev": 0.041}, "mean_of_all_stacks": {"electron_barrier_ev": null, "hole_barrier_ev": null, "percent_with_a_gap": 10.0}, "partly_crystallised": false, "strongest_bragg_peak_of_the_cations": 0.207, "mean_atom_of_the_channel_faces": {"bonds_to_insulator_anions": 2.0, "bonds_to_insulator_cations": 0.0, "bonds_along_the_face": 0.0, "share_with_under_four_bonds": 0.0}, "largest_force_left_ev_angstrom": 0.095, "quench_ps": 14.4, "structure_from_learned_potential": {"lattice_angstrom": [[10.99, 0.0, 0.0], [0.0, 10.99, 0.0], [0.0, 0.0, 32.902]], "sites_fractional": [["Si", 0.0293, 0.0326, 0.4213], ["Si", 0.2384, 0.2392, 0.4244], ["Si", 0.0269, 0.5145, 0.4202], ["Si", 0.2391, 0.7132, 0.4216], ["Si", 0.5146, 0.0169, 0.4162], ["Si", 0.7327, 0.2062, 0.4135], ["Si", 0.5233, 0.5196, 0.4194], ["Si", 0.7269, 0.7275, 0.4184], ["Ge", 0.1293, 0.3721, 0.3782], ["Si", 0.3765, 0.1341, 0.3784], ["Ge", 0.1291, 0.8704, 0.383], ["Si", 0.3795, 0.6202, 0.3763], ["Ge", 0.6287, 0.3706, 0.3792], ["Si", 0.8851, 0.1179, 0.3737], ["Ge", 0.6201, 0.8687, 0.3763], ["Si", 0.8806, 0.6256, 0.3798], ["Si", 0.0014, 0.2523, 0.3341], ["Ge", 0.2516, 0.0002, 0.3368], ["Si", 0.0006, 0.7526, 0.3367], ["Ge", 0.252, 0.498, 0.3342], ["Si", 0.5, 0.2525, 0.3349], ["Ge", 0.7506, 0.995, 0.3337], ["Si", 0.4962, 0.7479, 0.3336], ["Ge", 0.7554, 0.5003, 0.3359], ["Si", 0.1236, 0.1264, 0.2923], ["Si", 0.3764, 0.3736, 0.2923], ["Si", 0.1236, 0.6264, 0.2923], ["Si", 0.3764, 0.8736, 0.2923], ["Si", 0.6236, 0.1264, 0.2923], ["Si", 0.8764, 0.3736, 0.2923], ["Si", 0.6236, 0.6264, 0.2923], ["Si", 0.8764, 0.8736, 0.2923], ["Si", 0.9986, 0.0014, 0.2514], ["Si", 0.2514, 0.2486, 0.2514], ["Si", 0.9986, 0.5014, 0.2514], ["Si", 0.2514, 0.7486, 0.2514], ["Si", 0.4986, 0.0014, 0.2514], ["Si", 0.7514, 0.2486, 0.2514], ["Si", 0.4986, 0.5014, 0.2514], ["Si", 0.7514, 0.7486, 0.2514], ["Ge", 0.1236, 0.3736, 0.2097], ["Si", 0.3764, 0.1264, 0.2097], ["Ge", 0.1236, 0.8736, 0.2097], ["Si", 0.3764, 0.6264, 0.2097], ["Ge", 0.6236, 0.3736, 0.2097], ["Si", 0.8764, 0.1264, 0.2097], ["Ge", 0.6236, 0.8736, 0.2097], ["Si", 0.8764, 0.6264, 0.2097], ["Si", 0.9986, 0.2486, 0.167], ["Ge", 0.2514, 0.0014, 0.167], ["Si", 0.9986, 0.7486, 0.167], ["Ge", 0.2514, 0.5014, 0.167], ["Si", 0.4986, 0.2486, 0.167], ["Ge", 0.7514, 0.0014, 0.167], ["Si", 0.4986, 0.7486, 0.167], ["Ge", 0.7514, 0.5014, 0.167], ["Si", 0.1236, 0.1264, 0.1253], ["Si", 0.3764, 0.3736, 0.1253], ["Si", 0.1236, 0.6264, 0.1253], ["Si", 0.3764, 0.8736, 0.1253], ["Si", 0.6236, 0.1264, 0.1253], ["Si", 0.8764, 0.3736, 0.1253], ["Si", 0.6236, 0.6264, 0.1253], ["Si", 0.8764, 0.8736, 0.1253], ["Si", 0.9943, 0.0044, 0.084], ["Si", 0.2502, 0.2528, 0.085], ["Si", 0.998, 0.5013, 0.0839], ["Si", 0.2517, 0.7537, 0.0836], ["Si", 0.499, 0.9983, 0.0831], ["Si", 0.7459, 0.2559, 0.0824], ["Si", 0.4994, 0.5005, 0.083], ["Si", 0.7501, 0.7522, 0.0839], ["Ge", 0.1274, 0.3775, 0.0425], ["Si", 0.373, 0.1296, 0.0443], ["Ge", 0.1191, 0.8779, 0.0425], ["Si", 0.3845, 0.6344, 0.0427], ["Ge", 0.6117, 0.3715, 0.0364], ["Si", 0.8792, 0.138, 0.0421], ["Ge", 0.627, 0.8736, 0.0397], ["Si", 0.8772, 0.6307, 0.0428], ["Si", 0.0174, 0.2454, 0.9994], ["Ge", 0.224, 0.0318, 0.0015], ["Si", 0.0182, 0.7337, 0.001], ["Ge", 0.2394, 0.5281, 0.0013], ["Si", 0.4967, 0.2213, 0.995], ["Ge", 0.7357, 0.0306, 0.999], ["Si", 0.5227, 0.7301, 0.9974], ["Ge", 0.7404, 0.5208, 0.9973], ["Ga", 0.6392, 0.7054, 0.61], ["O", 0.423, 0.2446, 0.9541], ["O", 0.6113, 0.1322, 0.9889], ["O", 0.5999, 0.4149, 0.6713], ["O", 0.6855, 0.2538, 0.5917], ["O", 0.2881, 0.5054, 0.9515], ["Ga", 0.4415, 0.1885, 0.9008], ["O", 0.8617, 0.9648, 0.6748], ["O", 0.1205, 0.3621, 0.8983], ["Ga", 0.0608, 0.0223, 0.6256], ["O", 0.1369, 0.1319, 0.4318], ["O", 0.1147, 0.144, 0.984], ["O", 0.1741, 0.5918, 0.6788], ["O", 0.6596, 0.7851, 0.9064], ["O", 0.1181, 0.6324, 0.989], ["Ga", 0.7344, 0.8348, 0.5099], ["Ga", 0.024, 0.8313, 0.9119], ["Ga", 0.2592, 0.7346, 0.8518], ["O", 0.5727, 0.1063, 0.8133], ["O", 0.7597, 0.0016, 0.7557], ["Ga", 0.7255, 0.0385, 0.7], ["Ga", 0.9334, 0.3147, 0.8325], ["O", 0.5088, 0.5831, 0.8136], ["Ga", 0.9987, 0.4902, 0.6113], ["O", 0.7783, 0.0136, 0.9483], ["O", 0.9319, 0.7929, 0.867], ["O", 0.7109, 0.6487, 0.6577], ["O", 0.9803, 0.474, 0.8242], ["Ga", 0.1197, 0.7217, 0.6478], ["Ga", 0.295, 0.3637, 0.755], ["Ga", 0.6367, 0.4985, 0.7877], ["O", 0.7739, 0.9869, 0.5259], ["O", 0.4708, 0.4689, 0.4611], ["Ga", 0.1227, 0.5178, 0.7945], ["Ga", 0.0902, 0.4562, 0.7017], ["O", 0.7217, 0.5754, 0.7454], ["Ga", 0.5584, 0.2514, 0.791], ["Ga", 0.3723, 0.0755, 0.6284], ["O", 0.3559, 0.4352, 0.6999], ["O", 0.7707, 0.82, 0.6102], ["O", 0.3381, 0.8777, 0.5399], ["O", 0.0871, 0.8804, 0.6631], ["O", 0.4077, 0.0045, 0.6764], ["O", 0.4929, 0.6604, 0.7067], ["O", 0.2915, 0.5689, 0.8669], ["O", 0.225, 0.7217, 0.6015], ["Ga", 0.9378, 0.6171, 0.8526], ["O", 0.2813, 0.9822, 0.955], ["O", 0.8051, 0.2102, 0.6912], ["O", 0.1325, 0.6137, 0.4337], ["Ga", 0.6179, 0.9744, 0.785], ["O", 0.6349, 0.5783, 0.5722], ["O", 0.6235, 0.6255, 0.4299], ["O", 0.1545, 0.3101, 0.7255], ["O", 0.4123, 0.5066, 0.6132], ["Ga", 0.8642, 0.3579, 0.4858], ["Ga", 0.8834, 0.6356, 0.7473], ["O", 0.3861, 0.3273, 0.8672], ["O", 0.2039, 0.3627, 0.8074], ["Ga", 0.4873, 0.7527, 0.8184], ["O", 0.8018, 0.2237, 0.4576], ["Ga", 0.9139, 0.7825, 0.5842], ["Ga", 0.4278, 0.0895, 0.7276], ["O", 0.7947, 0.5136, 0.9447], ["O", 0.0366, 0.0037, 0.9083], ["O", 0.2801, 0.294, 0.4683], ["Ga", 0.8405, 0.2594, 0.5752], ["Ga", 0.6878, 0.6163, 0.9138], ["O", 0.3549, 0.5336, 0.5353], ["O", 0.9383, 0.1637, 0.6091], ["Ga", 0.1874, 0.5117, 0.9079], ["O", 0.4254, 0.2414, 0.6266], ["Ga", 0.9523, 0.0518, 0.863], ["Ga", 0.9431, 0.2326, 0.6603], ["O", 0.6254, 0.6335, 0.9783], ["O", 0.3137, 0.787, 0.7085], ["O", 0.0944, 0.8377, 0.7534], ["Ga", 0.209, 0.8727, 0.5751], ["Ga", 0.4141, 0.8435, 0.4893], ["Ga", 0.6827, 0.0633, 0.9059], ["O", 0.8864, 0.7084, 0.797], ["O", 0.9742, 0.9756, 0.813], ["O", 0.9836, 0.4013, 0.6612], ["O", 0.6179, 0.2194, 0.8987], ["O", 0.4831, 0.0536, 0.5841], ["Ga", 0.4339, 0.3901, 0.6539], ["Ga", 0.9909, 0.902, 0.7103], ["Ga", 0.2677, 0.5612, 0.5848], ["Ga", 0.138, 0.1414, 0.7202], ["O", 0.3088, 0.7471, 0.4633], ["O", 0.9642, 0.0041, 0.464], ["Ga", 0.7812, 0.8085, 0.6685], ["Ga", 0.2613, 0.8738, 0.7535], ["O", 0.0123, 0.5259, 0.7457], ["Ga", 0.4426, 0.4868, 0.8615], ["Ga", 0.8594, 0.0904, 0.4951], ["O", 0.6352, 0.8339, 0.8167], ["Ga", 0.2076, 0.0052, 0.9068], ["O", 0.844, 0.3528, 0.881], ["O", 0.4542, 0.9704, 0.4579], ["O", 0.563, 0.8239, 0.5215], ["O", 0.834, 0.7115, 0.5399], ["O", 0.8723, 0.4371, 0.5794], ["Ga", 0.7836, 0.5468, 0.5456], ["Ga", 0.5005, 0.8518, 0.9122], ["Ga", 0.9493, 0.421, 0.9204], ["O", 0.9821, 0.6606, 0.6188], ["Ga", 0.6628, 0.292, 0.7034], ["O", 0.2843, 0.1282, 0.8795], ["Ga", 0.207, 0.2748, 0.8583], ["O", 0.9982, 0.0625, 0.735], ["Ga", 0.5335, 0.2159, 0.5796], ["O", 0.0217, 0.5736, 0.9042], ["O", 0.4846, 0.9377, 0.7503], ["O", 0.9489, 0.3266, 0.966], ["Ga", 0.8925, 0.0848, 0.7775], ["O", 0.7726, 0.7928, 0.4589], ["O", 0.8973, 0.7523, 0.7072], ["O", 0.1459, 0.4581, 0.5914], ["O", 0.7468, 0.4575, 0.5028], ["O", 0.962, 0.7936, 0.9607], ["O", 0.2607, 0.0458, 0.7415], ["O", 0.4519, 0.7923, 0.9608], ["O", 0.5013, 0.7935, 0.6116], ["O", 0.8454, 0.2314, 0.7954], ["Ga", 0.6762, 0.3632, 0.8805], ["Ga", 0.6262, 0.5674, 0.6965], ["Ga", 0.3739, 0.3969, 0.4976], ["O", 0.2632, 0.5364, 0.7602], ["O", 0.2274, 0.0167, 0.6058], ["O", 0.6172, 0.3758, 0.8273], ["O", 0.981, 0.4411, 0.4597], ["O", 0.0388, 0.1933, 0.8492], ["Ga", 0.4774, 0.8446, 0.6977], ["O", 0.4084, 0.2383, 0.7603], ["O", 0.1847, 0.8348, 0.8903], ["O", 0.7865, 0.9987, 0.8659], ["Ga", 0.7577, 0.8143, 0.8596], ["O", 0.623, 0.361, 0.7528], ["O", 0.5763, 0.4935, 0.8983], ["Ga", 0.4909, 0.8926, 0.5679], ["O", 0.9039, 0.2326, 0.5241], ["O", 0.037, 0.9001, 0.5807], ["Ga", 0.0148, 0.814, 0.8032], ["O", 0.4249, 0.7706, 0.8704], ["O", 0.0905, 0.1437, 0.6659], ["O", 0.7693, 0.6251, 0.8628], ["O", 0.5191, 0.0156, 0.9048], ["Ga", 0.4979, 0.4874, 0.564], ["O", 0.5877, 0.1423, 0.7091], ["O", 0.1121, 0.6793, 0.824], ["O", 0.64, 0.8864, 0.6872], ["O", 0.4782, 0.3318, 0.5415], ["O", 0.6275, 0.1093, 0.4272], ["Ga", 0.3252, 0.6092, 0.7117], ["O", 0.3286, 0.7989, 0.8007]]}, "structure_after_r2scan": {"lattice_angstrom": [[10.99, 0.0, 0.0], [0.0, 10.99, 0.0], [0.0, 0.0, 32.902]], "sites_fractional": [["Si", 0.0256, 0.0339, 0.4201], ["Si", 0.2363, 0.2376, 0.4233], ["Si", 0.0239, 0.5164, 0.4196], ["Si", 0.2369, 0.7139, 0.4208], ["Si", 0.5127, 0.0172, 0.4157], ["Si", 0.7307, 0.2064, 0.4126], ["Si", 0.5212, 0.5192, 0.4191], ["Si", 0.7254, 0.7259, 0.4175], ["Ge", 0.127, 0.3728, 0.3781], ["Si", 0.3747, 0.1335, 0.378], ["Ge", 0.1268, 0.8714, 0.3831], ["Si", 0.3775, 0.6198, 0.3763], ["Ge", 0.6268, 0.3708, 0.3791], ["Si", 0.8835, 0.1197, 0.373], ["Ge", 0.6186, 0.8687, 0.376], ["Si", 0.879, 0.626, 0.3792], ["Si", 0.0011, 0.2523, 0.3337], ["Ge", 0.2506, 0.9999, 0.3365], ["Si", 0.0003, 0.7523, 0.3365], ["Ge", 0.2514, 0.4979, 0.3339], ["Si", 0.499, 0.2514, 0.3348], ["Ge", 0.7499, 0.9952, 0.3335], ["Si", 0.4951, 0.7467, 0.3336], ["Ge", 0.7543, 0.5, 0.3355], ["Si", 0.1236, 0.1264, 0.2923], ["Si", 0.3764, 0.3736, 0.2923], ["Si", 0.1236, 0.6264, 0.2923], ["Si", 0.3764, 0.8736, 0.2923], ["Si", 0.6236, 0.1264, 0.2923], ["Si", 0.8764, 0.3736, 0.2923], ["Si", 0.6236, 0.6264, 0.2923], ["Si", 0.8764, 0.8736, 0.2923], ["Si", 0.9986, 0.0014, 0.2514], ["Si", 0.2514, 0.2486, 0.2514], ["Si", 0.9986, 0.5014, 0.2514], ["Si", 0.2514, 0.7486, 0.2514], ["Si", 0.4986, 0.0014, 0.2514], ["Si", 0.7514, 0.2486, 0.2514], ["Si", 0.4986, 0.5014, 0.2514], ["Si", 0.7514, 0.7486, 0.2514], ["Ge", 0.1236, 0.3736, 0.2097], ["Si", 0.3764, 0.1264, 0.2097], ["Ge", 0.1236, 0.8736, 0.2097], ["Si", 0.3764, 0.6264, 0.2097], ["Ge", 0.6236, 0.3736, 0.2097], ["Si", 0.8764, 0.1264, 0.2097], ["Ge", 0.6236, 0.8736, 0.2097], ["Si", 0.8764, 0.6264, 0.2097], ["Si", 0.9986, 0.2486, 0.167], ["Ge", 0.2514, 0.0014, 0.167], ["Si", 0.9986, 0.7486, 0.167], ["Ge", 0.2514, 0.5014, 0.167], ["Si", 0.4986, 0.2486, 0.167], ["Ge", 0.7514, 0.0014, 0.167], ["Si", 0.4986, 0.7486, 0.167], ["Ge", 0.7514, 0.5014, 0.167], ["Si", 0.1236, 0.1264, 0.1253], ["Si", 0.3764, 0.3736, 0.1253], ["Si", 0.1236, 0.6264, 0.1253], ["Si", 0.3764, 0.8736, 0.1253], ["Si", 0.6236, 0.1264, 0.1253], ["Si", 0.8764, 0.3736, 0.1253], ["Si", 0.6236, 0.6264, 0.1253], ["Si", 0.8764, 0.8736, 0.1253], ["Si", 0.9949, 0.0029, 0.0841], ["Si", 0.2496, 0.2528, 0.0851], ["Si", 0.9985, 0.5001, 0.0841], ["Si", 0.2508, 0.7538, 0.0839], ["Si", 0.4988, 0.9981, 0.0835], ["Si", 0.7461, 0.2544, 0.0824], ["Si", 0.4998, 0.499, 0.0833], ["Si", 0.7495, 0.752, 0.0841], ["Ge", 0.1261, 0.3761, 0.042], ["Si", 0.3723, 0.1281, 0.0446], ["Ge", 0.1187, 0.8764, 0.0421], ["Si", 0.3819, 0.6315, 0.0435], ["Ge", 0.6115, 0.3697, 0.0361], ["Si", 0.8781, 0.1348, 0.0422], ["Ge", 0.6262, 0.8736, 0.0396], ["Si", 0.8761, 0.6292, 0.0433], ["Si", 0.0158, 0.2413, 0.0001], ["Ge", 0.2243, 0.0307, 0.0021], ["Si", 0.0154, 0.7308, 0.0019], ["Ge", 0.2374, 0.5276, 0.002], ["Si", 0.4966, 0.2194, 0.9961], ["Ge", 0.7348, 0.0292, 0.9995], ["Si", 0.5187, 0.7289, 0.9992], ["Ge", 0.7373, 0.5207, 0.9992], ["Ga", 0.6369, 0.7004, 0.6105], ["O", 0.4202, 0.2435, 0.9554], ["O", 0.6088, 0.1279, 0.9878], ["O", 0.5961, 0.4117, 0.6731], ["O", 0.6853, 0.2522, 0.5906], ["O", 0.2828, 0.5009, 0.9517], ["Ga", 0.4327, 0.1869, 0.9025], ["O", 0.8549, 0.9605, 0.6768], ["O", 0.1117, 0.3604, 0.8985], ["Ga", 0.0619, 0.018, 0.6265], ["O", 0.1329, 0.1327, 0.4313], ["O", 0.1138, 0.1413, 0.9837], ["O", 0.1698, 0.5885, 0.6802], ["O", 0.6484, 0.7838, 0.9077], ["O", 0.1152, 0.6302, 0.9884], ["Ga", 0.7336, 0.8332, 0.5089], ["Ga", 0.0158, 0.8292, 0.9132], ["Ga", 0.2512, 0.7322, 0.8536], ["O", 0.5685, 0.1041, 0.8142], ["O", 0.7554, 0.9977, 0.7574], ["Ga", 0.7198, 0.035, 0.702], ["Ga", 0.9233, 0.3129, 0.8338], ["O", 0.5, 0.5809, 0.8152], ["Ga", 0.9985, 0.486, 0.6119], ["O", 0.7733, 0.0088, 0.9481], ["O", 0.9236, 0.7902, 0.8679], ["O", 0.7025, 0.646, 0.6592], ["O", 0.9693, 0.4722, 0.8246], ["Ga", 0.1186, 0.7181, 0.6484], ["Ga", 0.2874, 0.3595, 0.7572], ["Ga", 0.6283, 0.4972, 0.7896], ["O", 0.771, 0.9859, 0.5247], ["O", 0.4708, 0.4684, 0.4614], ["Ga", 0.1141, 0.5154, 0.7961], ["Ga", 0.0848, 0.4523, 0.7026], ["O", 0.7142, 0.5731, 0.747], ["Ga", 0.5529, 0.2504, 0.7933], ["Ga", 0.3745, 0.0711, 0.6297], ["O", 0.3522, 0.432, 0.701], ["O", 0.7697, 0.8135, 0.6116], ["O", 0.3372, 0.876, 0.5397], ["O", 0.0817, 0.8759, 0.6642], ["O", 0.404, 0.0015, 0.6783], ["O", 0.4862, 0.6578, 0.7079], ["O", 0.2817, 0.5666, 0.8682], ["O", 0.2263, 0.7182, 0.6026], ["Ga", 0.9274, 0.6131, 0.8546], ["O", 0.277, 0.9785, 0.9548], ["O", 0.7996, 0.2067, 0.6918], ["O", 0.1301, 0.6148, 0.4329], ["Ga", 0.6145, 0.9709, 0.7872], ["O", 0.6342, 0.5736, 0.5726], ["O", 0.6214, 0.6251, 0.4295], ["O", 0.1506, 0.3059, 0.7258], ["O", 0.4135, 0.5008, 0.6136], ["Ga", 0.8631, 0.3573, 0.4852], ["Ga", 0.8765, 0.6318, 0.7486], ["O", 0.3786, 0.3258, 0.8678], ["O", 0.193, 0.3586, 0.8084], ["Ga", 0.4791, 0.7506, 0.8204], ["O", 0.7987, 0.2245, 0.4572], ["Ga", 0.9126, 0.7793, 0.5849], ["Ga", 0.4229, 0.086, 0.7301], ["O", 0.7867, 0.508, 0.9458], ["O", 0.027, 0.0012, 0.9094], ["O", 0.2798, 0.2914, 0.4673], ["Ga", 0.8412, 0.2575, 0.5748], ["Ga", 0.6776, 0.6156, 0.9168], ["O", 0.3546, 0.5272, 0.5359], ["O", 0.9367, 0.1615, 0.6094], ["Ga", 0.1774, 0.5092, 0.9098], ["O", 0.4268, 0.2372, 0.6275], ["Ga", 0.9411, 0.0494, 0.8649], ["Ga", 0.9383, 0.2277, 0.6609], ["O", 0.6225, 0.6332, 0.9787], ["O", 0.3071, 0.7838, 0.711], ["O", 0.0854, 0.8336, 0.7552], ["Ga", 0.2105, 0.8691, 0.5759], ["Ga", 0.4118, 0.8441, 0.4884], ["Ga", 0.6727, 0.0612, 0.9077], ["O", 0.8788, 0.7046, 0.798], ["O", 0.9681, 0.9728, 0.8148], ["O", 0.9812, 0.3963, 0.6615], ["O", 0.6092, 0.2167, 0.8987], ["O", 0.4831, 0.0494, 0.5848], ["Ga", 0.4312, 0.3863, 0.6552], ["Ga", 0.9847, 0.8972, 0.7115], ["Ga", 0.2692, 0.557, 0.5854], ["Ga", 0.1331, 0.1369, 0.7215], ["O", 0.3063, 0.7477, 0.4627], ["O", 0.9591, 0.004, 0.4627], ["Ga", 0.7746, 0.805, 0.6699], ["Ga", 0.2517, 0.8697, 0.7557], ["O", 0.0062, 0.5228, 0.7463], ["Ga", 0.4324, 0.4859, 0.8642], ["Ga", 0.856, 0.0907, 0.494], ["O", 0.6279, 0.8298, 0.8183], ["Ga", 0.1973, 0.0055, 0.9083], ["O", 0.8345, 0.3526, 0.8818], ["O", 0.4519, 0.9726, 0.4577], ["O", 0.5621, 0.8237, 0.5199], ["O", 0.8317, 0.7102, 0.5403], ["O", 0.8733, 0.4348, 0.5791], ["Ga", 0.783, 0.5449, 0.5456], ["Ga", 0.4893, 0.8507, 0.9146], ["Ga", 0.9376, 0.4187, 0.9224], ["O", 0.9823, 0.6566, 0.6189], ["Ga", 0.6588, 0.289, 0.7057], ["O", 0.2747, 0.128, 0.8809], ["Ga", 0.1987, 0.273, 0.8598], ["O", 0.9935, 0.0583, 0.7363], ["Ga", 0.5333, 0.2112, 0.5798], ["O", 0.0117, 0.5698, 0.9052], ["O", 0.4816, 0.9351, 0.7522], ["O", 0.9444, 0.3197, 0.9663], ["Ga", 0.8887, 0.0818, 0.7791], ["O", 0.7734, 0.7885, 0.4585], ["O", 0.8903, 0.7481, 0.7084], ["O", 0.1465, 0.4552, 0.5924], ["O", 0.7451, 0.4551, 0.5031], ["O", 0.9554, 0.7891, 0.9615], ["O", 0.2552, 0.0409, 0.7431], ["O", 0.4438, 0.7861, 0.9623], ["O", 0.5007, 0.7903, 0.6101], ["O", 0.8405, 0.23, 0.7949], ["Ga", 0.667, 0.3625, 0.8828], ["Ga", 0.6196, 0.5642, 0.6982], ["Ga", 0.3746, 0.3922, 0.497], ["O", 0.2558, 0.5318, 0.7615], ["O", 0.2286, 0.0114, 0.6074], ["O", 0.6127, 0.3742, 0.8288], ["O", 0.9786, 0.444, 0.4596], ["O", 0.0272, 0.1904, 0.8504], ["Ga", 0.472, 0.8419, 0.7006], ["O", 0.4026, 0.2355, 0.7624], ["O", 0.1744, 0.8348, 0.8902], ["O", 0.7759, 0.996, 0.8666], ["Ga", 0.7483, 0.8119, 0.862], ["O", 0.616, 0.3592, 0.7545], ["O", 0.5672, 0.493, 0.8997], ["Ga", 0.4914, 0.8896, 0.5668], ["O", 0.9021, 0.2312, 0.5236], ["O", 0.0375, 0.8956, 0.5815], ["Ga", 0.0061, 0.8103, 0.8057], ["O", 0.416, 0.7692, 0.872], ["O", 0.0848, 0.1382, 0.6672], ["O", 0.7599, 0.624, 0.8652], ["O", 0.5093, 0.0135, 0.9054], ["Ga", 0.4981, 0.481, 0.564], ["O", 0.5828, 0.1398, 0.7111], ["O", 0.1049, 0.6755, 0.8251], ["O", 0.6337, 0.8838, 0.6884], ["O", 0.4785, 0.326, 0.5411], ["O", 0.627, 0.1083, 0.4265], ["Ga", 0.3191, 0.6056, 0.7136], ["O", 0.3206, 0.7959, 0.8022]]}, "definitions": "The barrier for holes is the channel's valence edge less the insulator's, and that for electrons is the insulator's conduction edge less the channel's. By our own rule, the glass's valence edge passes over one filled level for every 20 anions, which in oxides usually puts it 0.2 to 0.7 eV under the highest, and with nitrogen can put it further. Its conduction edge passes over up to as many empty levels that are spread over fewer than ten atoms.", "notes_on_the_results": {"why_null": "Most of this design's stacks have no gap, so charge can cross their interfaces and pin the line-up. The mean barriers are left null, as are those of each stack with no gap."}, "run_times": ["r²SCAN and HSE06 on the channel's crystal in our DFT code (8 atoms): 120 s on 16 vCPUs (Intel Xeon).", "melt, quench and vibrations of the glass with PET-MAD, 6 runs (125 atoms): 2,142 to 2,286 s each on 4 vCPUs (AMD EPYC).", "r²SCAN relaxation of the glass in our DFT code, 6 runs (125 atoms): 135 to 645 s each on 16 vCPUs (AMD EPYC, Intel Xeon).", "levels of the glass in our DFT code, once with HSE06 and twice with dielectric-dependent PBE0, 6 runs (125 atoms): 434 to 827 s each on 16 vCPUs (AMD EPYC).", "melt and quench of the insulator on the channel with PET-MAD, 10 runs (244 atoms): 717 to 1,401 s each on 16 vCPUs (AMD EPYC, Intel Xeon).", "r²SCAN relaxation of the stack in our DFT code, 10 runs (244 atoms): 132 to 414 s each on 16 vCPUs (AMD EPYC, Intel Xeon)."]}